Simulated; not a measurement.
{"material": "amorphous SiO₂/largely crystalline HfO₂ with an oxide layer of 75% P and 25% Po", "family": "dipole layers between amorphous silica and largely crystalline hafnia", "design": {"dopant": "P", "codopant": "Po", "share": 25}, "added_cations_1e14_per_cm2": {"P": 5.44, "Po": 1.81}, "method": "Learned potentials made this structure. NEP89 quenched the two films, and PET-MAD relaxed them, and then, with every mass set to 25 u, melted the middle of the stack at 5000 K, held it at 3200 K for 4.5 ps, cooled it to 1400 K in 9 ps and then to 100 K, and relaxed it. r²SCAN at 500 eV (PAW, Γ point, dipole correction) then relaxed it for up to 12 steps, towards 0.12 eV/Å. Atoms tagged 0 stayed where the potentials put them, and those tagged 2 moved as one body. The undoped stacks' and crystalline oxides' values were calculated beforehand in the DFT code, with the same PAW files. A threshold shift is the vacuum step of a blank, which is the same stack with a layer of HfO₂, less this stack's. In trials with P alone, no chain of bonds joined the silica to the hafnia in 3 of 16 cells. The shift of such a cell is that of two separate faces with the oxide between them, and not of a bonded gate stack.", "check_against_measurements": "This method missed its check: for six elements, differences between mean shifts were 0.32 V off, where 0.25 was allowed and predicting no change gives 0.44. That supports a large change's direction, and not its size. The other quantities are unchecked. No measured shift was compared for P. No measured shift was compared for Po.", "limits": "There is no silicon channel, gate metal or fixed charge, and the layer was put at the interface by hand. The potentials have no explicit long-range electrostatics. PET-MAD's energies favour large dipoles more than r²SCAN's do, so it probably exaggerates differences between layers. The slab's free faces can set its gap. The melt's height is fixed by an assumed volume for each oxide, which the added thickness mostly repeats.", "note": "This is one small glass. Its step scatters from glass to glass by 0.6 to 1.2 V, depending on the layer, so only the mean of many is a prediction. A state's shares are as the DFT code divides it among the atoms, and another division would give other shares.", "zero_of_the_shifts": "The blank only adds HfO₂ to HfO₂, which should shift nothing, yet its vacuum step lies 0.26 ± 0.05 V from that of the stack with no layer, for an unknown cause. So the zero of these shifts is unsure by about that much, and those from the blank were mostly more negative than the measured ones.", "threshold_shift_of_all_cells_V": {"mean": -1.216, "standard_error": 0.086, "cells": 121, "mean_from_the_stack_with_no_layer": -0.967}, "r2SCAN": {"vacuum_step_hafnia_less_silica_eV": -0.537, "slab_gap_eV": 2.628, "highest_filled_state_shares": {"Si": 0.0, "O": 0.96, "Hf": 0.04, "Po": 0.0, "P": 0.0}, "lowest_empty_state_shares": {"Si": 0.01, "O": 0.45, "Hf": 0.02, "Po": 0.49, "P": 0.04}, "threshold_shift_V": -1.316, "largest_force_left_eV_per_angstrom": 0.507, "dopants": {"P": {"effective_coordination_number": 3.96, "oxygen_bond_angstrom": 1.542, "share_of_its_oxygens_on_Si": 0.04, "share_of_its_oxygens_on_Hf": 0.75}, "Po": {"effective_coordination_number": 3.47, "oxygen_bond_angstrom": 2.086, "share_of_its_oxygens_on_Si": 0.12, "share_of_its_oxygens_on_Hf": 0.38}}, "Si_O_Si_bridges": 45, "oxygens_on_one_Si": 5, "O_O_bonds": 0}, "structure_from_the_learned_potentials": {"cell_angstrom": [10.5, 10.5, 30.0], "elements": "Si Si Si O O O O O Si O O O O O O O O O Si O Si O O O Si O O O O O Si O Si O O Si Si O Si Si Si O O O Si O O O Si O O Si O Si Si O O O O O O O O Si O O O Si Si O Si Si Hf O O Hf Hf O Hf O O O O O O Hf O Hf O Hf Hf O O Hf Hf O O O O Hf O O Hf O O O O Hf Hf Hf O Hf O O O O O Hf O O O O O Hf O Hf Hf O Hf O O O Hf O Hf O O O O O Hf O O O O Po O P P O P O O O O O O Po O O P O O O O P O P O O O", "tags": "101000110010010110110100101010110101100011110110011011010001100101011000122122212221121222221212122211121121112211112121112121221111222221211121111111111111111111111111111", "positions_angstrom": [[5.521, 8.449, 11.359], [5.356, 6.507, 5.786], [5.535, 1.62, 9.086], [4.18, 5.397, 5.625], [1.628, 4.806, 5.553], [1.114, 8.47, 7.72], [4.876, 2.571, 10.198], [2.063, 5.466, 12.85], [8.049, 5.33, 5.998], [6.78, 2.412, 8.45], [3.888, 1.669, 12.481], [6.089, 2.103, 5.934], [2.906, 4.525, 7.849], [2.504, 1.381, 9.636], [0.042, 10.028, 5.921], [10.431, 2.26, 10.151], [5.177, 8.08, 17.445], [6.75, 5.894, 5.192], [3.16, 5.545, 9.141], [6.915, 9.292, 11.674], [1.043, 8.726, 6.128], [5.379, 8.173, 9.75], [2.514, 9.02, 5.568], [9.442, 9.755, 8.254], [1.061, 1.577, 9.258], [4.476, 9.098, 7.472], [1.323, 7.634, 11.696], [7.927, 3.803, 6.506], [2.094, 10.268, 11.846], [8.487, 1.21, 6.703], [8.737, 4.915, 11.018], [5.349, 6.94, 12.002], [0.017, 8.71, 8.878], [10.091, 5.615, 11.637], [3.513, 2.834, 5.912], [3.44, 0.083, 12.623], [9.574, 2.148, 11.497], [0.571, 7.324, 5.467], [4.574, 1.642, 6.285], [4.758, 7.742, 8.306], [5.105, 2.518, 11.784], [7.212, 5.493, 11.149], [6.299, 0.383, 9.831], [4.442, 9.444, 12.065], [0.358, 5.767, 5.906], [8.621, 3.425, 11.641], [0.452, 9.517, 10.197], [5.62, 6.753, 7.368], [9.351, 6.058, 8.432], [1.902, 5.512, 10.186], [8.985, 4.86, 9.424], [4.083, 9.208, 5.891], [4.581, 5.341, 10.003], [1.204, 6.015, 11.605], [9.804, 0.37, 7.125], [9.73, 7.367, 9.292], [4.896, 7.964, 5.166], [0.142, 5.61, 7.527], [4.504, 1.344, 7.89], [8.687, 0.789, 11.399], [9.107, 6.26, 16.383], [0.369, 1.413, 7.83], [4.37, 0.25, 5.467], [5.575, 5.454, 11.318], [9.456, 5.36, 5.171], [10.41, 9.53, 12.929], [3.315, 7.041, 8.472], [0.923, 9.188, 11.724], [7.098, 0.373, 11.264], [8.207, 6.273, 7.318], [3.06, 4.377, 6.226], [7.349, 2.369, 6.914], [4.622, 5.18, 20.669], [9.844, 4.981, 24.777], [6.347, 7.788, 24.833], [8.198, 9.884, 20.785], [1.097, 8.939, 24.402], [9.846, 10.23, 24.778], [8.094, 3.688, 24.406], [3.418, 4.009, 16.345], [1.096, 7.469, 23.011], [1.094, 4.944, 22.819], [2.844, 4.981, 24.773], [7.889, 8.282, 17.425], [2.174, 2.79, 14.32], [2.846, 1.105, 23.303], [1.568, 9.768, 18.531], [8.098, 8.938, 24.406], [6.342, 2.538, 24.834], [6.345, 1.102, 23.308], [1.095, 3.689, 24.401], [8.093, 2.217, 23.02], [2.911, 0.009, 14.208], [2.846, 6.355, 23.303], [8.23, 4.972, 20.751], [4.604, 10.194, 22.82], [2.828, 8.598, 20.534], [2.846, 7.791, 24.828], [4.601, 4.945, 22.821], [4.596, 3.688, 24.403], [7.743, 3.327, 19.037], [3.089, 3.604, 20.681], [1.022, 8.25, 19.748], [8.096, 7.468, 23.017], [6.445, 6.072, 21.138], [4.006, 2.694, 18.314], [8.095, 4.941, 22.823], [2.461, 5.124, 14.782], [0.258, 5.58, 17.546], [4.601, 2.068, 20.223], [4.598, 7.469, 23.015], [9.843, 1.102, 23.306], [1.044, 6.242, 19.326], [6.425, 8.899, 20.226], [6.14, 0.901, 21.224], [2.833, 6.07, 21.249], [8.095, 10.192, 22.823], [9.83, 10.205, 14.659], [6.345, 4.979, 24.78], [9.458, 1.043, 21.074], [8.011, 0.317, 18.979], [10.446, 1.684, 14.99], [1.094, 10.194, 22.819], [9.331, 1.997, 19.369], [9.849, 7.79, 24.829], [4.421, 9.685, 20.818], [4.599, 8.939, 24.404], [1.093, 2.218, 23.012], [1.369, 4.705, 20.698], [8.376, 5.659, 18.81], [4.847, 0.168, 19.057], [9.764, 6.057, 21.253], [6.347, 6.352, 23.307], [4.596, 2.219, 23.014], [9.845, 6.353, 23.305], [6.346, 10.229, 24.782], [2.847, 10.231, 24.772], [5.772, 3.601, 20.65], [2.844, 2.541, 24.827], [1.817, 4.106, 18.255], [6.38, 9.589, 18.282], [10.045, 3.653, 20.345], [9.846, 2.54, 24.83], [9.819, 8.818, 20.507], [6.444, 0.135, 16.519], [5.815, 6.901, 15.974], [1.457, 6.044, 16.102], [9.157, 7.738, 16.768], [6.501, 10.232, 15.046], [6.899, 4.619, 16.973], [1.137, 0.308, 17.52], [0.321, 10.158, 16.432], [4.115, 6.337, 15.044], [6.214, 8.729, 14.805], [2.414, 0.94, 16.907], [0.226, 2.268, 12.676], [9.436, 3.911, 17.414], [3.655, 1.517, 15.355], [0.286, 4.192, 14.458], [0.356, 1.42, 18.224], [0.575, 2.762, 14.138], [4.095, 5.188, 18.577], [6.417, 1.61, 12.09], [5.22, 4.101, 12.24], [5.448, 0.58, 14.338], [3.337, 4.015, 17.909], [3.267, 0.87, 21.135], [8.037, 4.412, 17.911], [9.345, 8.448, 15.422], [7.882, 0.102, 14.466], [10.36, 7.753, 17.756]]}, "structure_after_r2SCAN": {"cell_angstrom": [10.5, 10.5, 30.0], "elements": "Si Si Si O O O O O Si O O O O O O O O O Si O Si O O O Si O O O O O Si O Si O O Si Si O Si Si Si O O O Si O O O Si O O Si O Si Si O O O O O O O O Si O O O Si Si O Si Si Hf O O Hf Hf O Hf O O O O O O Hf O Hf O Hf Hf O O Hf Hf O O O O Hf O O Hf O O O O Hf Hf Hf O Hf O O O O O Hf O O O O O Hf O Hf Hf O Hf O O O Hf O Hf O O O O O Hf O O O O Po O P P O P O O O O O O Po O O P O O O O P O P O O O", "tags": "101000110010010110110100101010110101100011110110011011010001100101011000122122212221121222221212122211121121112211112121112121221111222221211121111111111111111111111111111", "positions_angstrom": [[5.418, 8.345, 11.367], [5.356, 6.507, 5.786], [5.538, 1.598, 9.086], [4.18, 5.397, 5.625], [1.628, 4.806, 5.553], [1.114, 8.47, 7.72], [4.825, 2.489, 10.211], [1.716, 5.059, 12.844], [8.049, 5.33, 5.998], [6.78, 2.412, 8.45], [3.774, 1.493, 12.471], [6.089, 2.103, 5.934], [2.906, 4.525, 7.849], [2.478, 1.189, 9.65], [0.042, 10.028, 5.921], [10.414, 2.093, 10.228], [4.729, 7.288, 17.135], [6.75, 5.894, 5.192], [3.115, 5.54, 9.139], [6.768, 9.232, 11.737], [1.043, 8.726, 6.128], [5.39, 8.1, 9.753], [2.514, 9.02, 5.568], [9.442, 9.755, 8.254], [1.047, 1.497, 9.283], [4.476, 9.098, 7.472], [1.364, 7.459, 11.778], [7.927, 3.803, 6.506], [1.862, 10.176, 12.081], [8.487, 1.21, 6.703], [8.644, 4.82, 10.967], [5.274, 6.828, 12.003], [0.017, 8.71, 8.878], [9.95, 5.59, 11.587], [3.513, 2.834, 5.912], [3.329, -0.088, 12.685], [9.487, 2.006, 11.533], [0.571, 7.324, 5.467], [4.574, 1.642, 6.285], [4.758, 7.742, 8.306], [4.974, 2.391, 11.809], [7.109, 5.352, 11.126], [6.286, 0.338, 9.81], [4.239, 9.3, 11.934], [0.358, 5.767, 5.906], [8.576, 3.322, 11.569], [0.491, 9.394, 10.232], [5.62, 6.753, 7.368], [9.351, 6.058, 8.432], [1.839, 5.459, 10.169], [8.934, 4.834, 9.379], [4.083, 9.208, 5.891], [4.508, 5.274, 10.0], [1.086, 5.857, 11.6], [9.804, 0.37, 7.125], [9.715, 7.367, 9.28], [4.896, 7.964, 5.166], [0.142, 5.61, 7.527], [4.504, 1.344, 7.89], [8.586, 0.661, 11.447], [8.69, 5.462, 16.151], [0.369, 1.413, 7.83], [4.37, 0.25, 5.467], [5.479, 5.332, 11.322], [9.456, 5.36, 5.171], [10.13, 9.118, 12.829], [3.315, 7.041, 8.472], [0.839, 8.986, 11.77], [6.995, 0.293, 11.283], [8.207, 6.273, 7.318], [3.06, 4.377, 6.226], [7.349, 2.369, 6.914], [4.124, 4.174, 20.585], [9.326, 3.894, 24.642], [5.829, 6.701, 24.697], [7.676, 8.887, 20.64], [0.58, 7.852, 24.266], [9.328, 9.144, 24.643], [7.577, 2.602, 24.271], [3.259, 3.432, 16.214], [0.578, 6.382, 22.876], [0.576, 3.858, 22.684], [2.327, 3.894, 24.638], [7.388, 7.485, 17.09], [1.982, 2.147, 14.394], [2.328, 0.018, 23.168], [1.186, 8.807, 18.376], [7.58, 7.851, 24.271], [5.825, 1.452, 24.698], [5.827, 0.015, 23.173], [0.577, 2.602, 24.266], [7.575, 1.131, 22.884], [2.956, -0.438, 14.273], [2.329, 5.268, 23.168], [7.69, 3.914, 20.578], [4.086, 9.108, 22.685], [2.316, 7.594, 20.39], [2.329, 6.704, 24.693], [4.083, 3.858, 22.686], [4.078, 2.602, 24.268], [7.345, 2.294, 18.815], [2.569, 2.598, 20.457], [0.52, 7.29, 19.572], [7.578, 6.381, 22.882], [5.95, 5.048, 21.013], [3.669, 1.933, 18.083], [7.577, 3.855, 22.688], [2.193, 4.587, 14.735], [-0.125, 4.739, 17.251], [4.074, 1.09, 20.058], [4.08, 6.382, 22.88], [9.326, 0.016, 23.17], [0.478, 5.282, 19.138], [5.894, 7.924, 19.993], [5.628, -0.15, 21.079], [2.304, 5.044, 21.107], [7.577, 9.106, 22.688], [9.534, 9.532, 14.618], [5.827, 3.892, 24.645], [8.934, 0.015, 20.9], [7.525, -0.679, 18.794], [10.231, 0.981, 14.94], [0.576, 9.107, 22.684], [8.901, 0.956, 19.182], [9.331, 6.704, 24.694], [3.908, 8.694, 20.675], [4.081, 7.852, 24.268], [0.576, 1.131, 22.877], [0.815, 3.737, 20.556], [7.783, 4.683, 18.668], [4.308, -0.743, 18.912], [9.272, 4.935, 21.1], [5.829, 5.266, 23.172], [4.078, 1.133, 22.878], [9.327, 5.267, 23.17], [5.828, 9.142, 24.647], [2.329, 9.145, 24.636], [5.297, 2.592, 20.458], [2.326, 1.454, 24.692], [1.454, 3.27, 17.931], [5.863, 8.728, 18.135], [9.612, 2.575, 20.158], [9.328, 1.454, 24.695], [9.304, 7.826, 20.339], [5.61, -0.468, 16.48], [5.506, 6.405, 15.575], [1.263, 5.522, 16.101], [8.719, 6.94, 16.542], [6.103, 9.796, 15.01], [6.532, 3.572, 16.707], [0.88, -0.645, 17.335], [0.383, 9.193, 16.058], [3.829, 5.782, 14.744], [5.774, 8.338, 14.574], [2.171, 0.138, 16.974], [0.032, 2.069, 12.782], [9.063, 3.074, 17.262], [3.517, 0.937, 15.639], [0.112, 3.541, 14.875], [-0.159, 0.337, 17.909], [0.409, 2.17, 14.301], [3.665, 4.409, 18.545], [6.318, 1.524, 12.109], [5.092, 3.99, 12.244], [5.335, 0.352, 14.233], [2.993, 3.289, 17.753], [2.768, -0.144, 20.993], [7.609, 3.44, 17.717], [8.987, 7.71, 15.242], [7.613, -0.422, 14.844], [9.848, 6.944, 17.602]]}, "run_times": ["melt and quench of 2 cells with the learned potential PET-MAD, 64 runs (171 atoms): 2,550 to 6,141 s each on 4 vCPUs (AMD EPYC, Intel Xeon).", "r²SCAN relaxation, 126 runs (171 atoms): 370 to 3,231 s each on 16 vCPUs (AMD EPYC, Intel Xeon).", "HSE06 single point, 4 runs (171 atoms): 713 to 1,000 s each on 16 vCPUs (AMD EPYC)."]}